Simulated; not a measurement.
{"formula": "Ba6IrPdAg2", "space_group": "R3", "property": "electric field gradients and quadrupole couplings", "method": {"name": "r²SCAN", "program": "our DFT code", "known_error": "These runs use's own PAW data, which differ from the ground state's."}, "notes": ["The gradients are for atoms at rest. Vzz is the tensor's principal value of largest size. A coupling is the size of eQVzz/h, for the isotope's tabulated quadrupole moment Q (Stone, IAEA, INDC(NDS)-0833, 2021). A site's number counts its element's sites in the structure's order.", "Spin–orbit coupling is left out, which can move the gradients at and beside Ir. In our tests it moved some heavy elements' by next to nothing, and Bi's in Bi₂Se₃ by over half."], "caution": "Some of these results are doubtful; see the notes after them.", "values": {"sites": {"Ba1": {"Vzz_1e21_V_per_m2": -5.46, "asymmetry": 0.83, "isotope": "137Ba", "quadrupole_coupling_size_MHz": 31.1, "highest_NQR_line_MHz": 17.3}, "Ba2": {"Vzz_1e21_V_per_m2": -6.26, "asymmetry": 0.79, "isotope": "137Ba", "quadrupole_coupling_size_MHz": 35.7, "highest_NQR_line_MHz": 19.6}, "Ir": {"Vzz_1e21_V_per_m2": -1.04, "asymmetry": 0.0, "Vzz_axis": "along c", "isotope": "191Ir", "quadrupole_coupling_size_MHz": 20.6, "highest_NQR_line_MHz": 10.3}, "Pd": {"Vzz_1e21_V_per_m2": -0.41, "asymmetry": 0.0, "isotope": "105Pd", "quadrupole_coupling_size_MHz": 6.61, "highest_NQR_line_MHz": 1.98}, "Ag1": {"Vzz_1e21_V_per_m2": -3.49, "asymmetry": 0.0}, "Ag2": {"Vzz_1e21_V_per_m2": -2.68, "asymmetry": 0.0}}}, "structure": {"cell": {"a": 8.149, "c": 22.068}, "sites": [["Ba", "9b", 0.0043, 0.3822, 0], ["Ba", "9b", 0.0542, 0.7062, 0.8377], ["Ir", "3a", 0, 0, 0.2566], ["Pd", "3a", 0, 0, 0.7554], ["Ag", "3a", 0, 0, 0.0609], ["Ag", "3a", 0, 0, 0.5639]], "relaxed_in": "r²SCAN", "starting_structure": "a calculated one from the Alexandria database"}, "ground_state": {"method": "r²SCAN", "program": "our DFT code", "energy_above_hull_meV_per_atom": 74, "magnetic_order": "none"}, "notes_on_the_results": {"notes": ["At Ir, a coarser mesh of k-points changes the gradient by 9%.", "By Löwdin's projections in our DFT code, Ir's d orbitals hold 8.35 electrons, and dxy + dx²−y² − (dxz + dyz)/2 − dz² is +0.01, with z along the axis of Vzz. These counts move charge from anions to cations, so they compare only between sites with like neighbours, and to about 0.03 electron. A positive imbalance makes Vzz more positive, but uneven p orbitals, which aren't counted, often outweigh it.", "The gradient at Pd is what is left of large parts that cancel. In our repeats of gradients over 0.3 × 10²¹ V/m² that passed our other checks, our DFT code's and VASP's sizes differed by over a quarter at 3 of 36 sites of Pd.", "The gradient at Ir is less sure than the known error says.", "At Ba1, Ba2, Pd, Ag1 and Ag2, a coarser mesh of k-points may change the gradient by up to a quarter, or by 0.04 × 10²¹ V/m² where it is small.", "Where the asymmetry is near 1, Vzz's sign and axis say little."]}, "run_times": {"this_property": ["Our DFT code, r²SCAN single point with electric field gradients (10 atoms, 10×10×10 k-mesh): 2.2 min on 16 vCPUs (Intel Xeon).", "Our DFT code, r²SCAN single point with electric field gradients on a coarser k-mesh as a check (10 atoms, 448 k-points): 89 s on 4 vCPUs (Intel Xeon).", "Our DFT code, r²SCAN single point (10 atoms, 6×6×6 k-mesh): 22 s on 16 vCPUs (AMD EPYC).", "Together these used 47 vCPU-minutes."]}}